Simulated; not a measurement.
{"formula": "K3Ba2PuO6", "space_group": "C2/m", "property": "magnetic ordering temperature, exchange couplings and magnons", "method": {"name": "r²SCAN+U (U = 1 eV on Pu) fit to collinear orders' energies, with a classical Monte Carlo", "program": "The DFT code and UppASD 6.0.2", "known_error": "Our tests had too few crystals with such spins to give its error."}, "notes": ["These values belong to the calculated collinear order, which may well not be the real one, and another order would have others.", "The couplings are from the energies of collinear orders, with the relaxed crystal held. 10 runs were made, in cells of up to 24 atoms. The k-meshes have 18 to 24 points.", "The Curie–Weiss temperature is much rougher than an ordering temperature, and can have the wrong sign where couplings compete.", "With the same couplings, quantum spins S would have mean-field and Curie–Weiss temperatures (S + 1)/S times as large as these classical ones.", "With a U the couplings and magnons may still be too strong. Classical spins order too low, which can hide that in the temperature.", "The remaining notes are on the crystal's structure and ground state.", "r²SCAN+U can choose the wrong magnetic order, or give one to a crystal that really has none."], "caution": "Some of these results are doubtful; see the notes after them.", "values": {"curie_temperature_K": null}, "structure": {"cell": {"a": 6.556, "b": 11.393, "c": 6.549, "beta": 109.71}, "sites": [["K", "2a", 0, 0, 0], ["K", "4g", 0, 0.3419, 0], ["Ba", "4h", 0, 0.1673, 0.5], ["Pu", "2d", 0, 0.5, 0.5], ["O", "4i", 0.2878, 0, 0.6929], ["O", "8j", 0.2035, 0.3623, 0.6983]], "relaxed_in": "r²SCAN+U (U = 1 eV on Pu)", "starting_structure": "a calculated one from the Alexandria database"}, "ground_state": {"method": "r²SCAN+U", "program": "dft", "energy_above_hull_meV_per_atom": 0, "magnetic_order": "ferromagnetic", "kind_of_order_is_decided_in_this_method": false}, "notes_on_the_results": {"notes": ["Because of the f moments of Pu, none of the figures below is given as a value.", "They are fitted to E = −Σ J e·e over pairs of unit vectors, so a positive J favours parallel spins. There are 5 couplings, out to 8.5 Å, which take in those of longer bonds. They have as many terms as there are energies, so nothing tests the fit. The spins are Pu 3.0 μB, by the orders' net moments. Spin–orbit coupling is left out, and the functional describes the f moments of Pu badly, so what follows may be far from the truth.", "The chief couplings in meV, each with the first atom's number of such neighbours: Pu–Pu +0.02 (2 at 6.55 Å), 0.00 (2 at 6.55 Å), +0.03 (4 at 6.57 Å), 0.00 (2 at 7.54 Å), 0.00 (4 at 8.46 Å).", "All of one atom's couplings add up to: Pu +0.15 meV.", "In the model this order is stable against every small turn, so no spiral, canting or other order lies lower.", "In a classical Monte Carlo (UppASD) it orders at 0.32 K, against 0.57 K in mean field. In one direction its order has next to no stiffness, since its layers or chains are hardly coupled or since couplings cancel, and a lone layer or chain of such spins never quite orders. So the Monte Carlo's figure is only an estimate: the temperature at which the order spreads across the finite sample that was simulated, or across one of its layers. Whether and where the real crystal orders would depend on its anisotropy and on quantum fluctuations, which are left out. The Curie–Weiss temperature is +0.57 K for these classical spins.", "Magnons, by UppASD's linear spin-wave theory without anisotropy: their band is 0.16 meV wide, and the long waves' energy doesn't go as the square of their wavevector, so no stiffness is given for them.", "The remaining notes are on the crystal's structure and ground state.", "The ground state's moments on plutonium are the spins alone, without the orbital moments that spin–orbit coupling brings. The real moments on plutonium, and their order, may be quite different, or they may vanish.", "The magnetic order is undecided, since the lowest states are too close to rank with confidence."]}, "run_times": {"this_property": ["r²SCAN+U single point, 8 runs (24 atoms, spin-polarised): from 16 s (24 k-points) to 38 s (18 k-points) on 16 vCPUs (Intel Xeon), summing to 3.7 min.", "r²SCAN+U single point, 2 runs (24 atoms, 18 k-points, spin-polarised): 33 to 57 s each on 4 vCPUs (AMD EPYC).", "UppASD, classical Heisenberg Monte Carlo temperature scan with the model's ground state and spin waves (1 spin and 7 couplings per cell, supercells of some thousands of spins): 24 s on 16 vCPUs (Intel Xeon).", "Together these used 72 vCPU-minutes."]}}